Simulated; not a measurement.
{"material": "In(101) on W-ended WC(0001) (tungsten carbide structure)", "family": "metal films on conducting carbides and nitrides", "design": {"metal": "In(101)", "substrate": "WC(0001):W"}, "interface": "In(101) on W-ended WC(0001) (tungsten carbide structure)", "metal_structure": "body-centred tetragonal", "model": "A clean film on a clean face, at 0 K. It is strained to a common cell with at least six of its atoms to a layer, and never to a smaller one or a multiple of that, even where the two lattices match, so it usually meets the face at many different sites. The work of adhesion is the work to part them, or twice the metal's surface energy if that is less. The contact angle follows from it by the Young–Dupré equation.", "method": "r²SCAN+rVV10 with PAW at 450 eV, in the DFT code. The learned potential PET-MAD searched for the face's reconstruction and the film's placing, and DFT relaxed the lowest that it found, with the ceramic's lower half held and the film's outer layers rigid. There is no dipole correction. Each material's crystal and surface energy, and an insulator's band edges, were calculated once beforehand, and aren't among this design's timed runs.", "check_against_measurements": {"summary": "The work of adhesion was compared with published wetting, mostly read at second hand (Samsonov 1980, Xiao 1996, Nicholas 1998, Frage 2002, and others). Nearly all is of liquid drops, whose works were divided by 0.78, the median ratio of the liquids' measured tensions to the calculated surface energies. Only six pairs on these crystals were scored, too few for a verdict. Changes between Ag, Cu, Co and Ni on TiN were 0.89 J/m² off, against 1.68 for predicting none. The one change of substrate was 2.7 J/m² off, against a single doubtful angle for Co on ZrN, so the least change is supported only for a change of metal. On TiN and TiC, Ag, Cu, Co and Sn came out 0.5 to 1.2 J/m² too high. Pairs that reacted in the laboratory or were disputed were left out, though some are allowed here, such as Co on TiC. The angle was not scored, and the height is unchecked. Those six are all on the rock salt structure. Two that were found later, Cu on Mo₂C and Ag on Ti₂SnC, were missed by 0.1 and 0.2 J/m². The second was calculated to wet fully, so its value is just twice silver's surface energy. The other structures are unchecked, as are films of Sb, Bi and compounds.", "properties": {"work of adhesion": {"bar": "missed, with an error in a change of 1.30 J/m² where at most 0.45 was allowed, on 4 independent changes where 8 were needed", "least_change_taken_as_resolved": "1.5 J/m²"}}}, "caution": "Some of these results are doubtful; see the notes after them.", "work_of_adhesion_J_per_m2": 1.03, "work_to_part_J_per_m2": 2.85, "work_to_part_before_sides_relax_J_per_m2": 3.03, "work_to_part_by_PET_MAD_J_per_m2": 2.66, "given_back_as_sides_relax_J_per_m2": {"film": 0.16, "ceramic": 0.02}, "contact_angle_degrees": 0, "metal_surface_energy_J_per_m2": 0.52, "ceramic_surface_energy_mean_of_both_faces_J_per_m2": 5.39, "first_layer_above_highest_ceramic_atom_angstrom": 2.44, "first_layer_to_nearest_ceramic_atom": {"In–W": {"least_angstrom": 2.77, "mean_angstrom": 2.86, "film_atoms": 7, "film_atoms_near_the_least": 7, "near_means_within_angstrom": 0.35}, "In–C": {"least_angstrom": 3.77, "mean_angstrom": 3.95, "film_atoms": 7, "film_atoms_near_the_least": 7, "near_means_within_angstrom": 0.35}}, "in_the_top_angstrom_of_a_cell_of_the_bare_face": "1 W", "area_angstrom2": 65.9, "film_principal_strains": [0.0209, -0.0299], "angle_as_laid_between_film_shortest_in_plane_bond_and_face_shortest_repeat_degrees": 19.1, "k_mesh": [4, 4, 1], "structure_relaxed_by_PET_MAD": {"cell_angstrom": [[8.72, 0.0, 0.0], [4.36, 7.552, 0.0], [0.0, 0.0, 28.563]], "elements": ["W", "W", "W", "W", "W", "W", "W", "W", "W", "C", "C", "C", "C", "C", "C", "C", "C", "C", "W", "W", "W", "W", "W", "W", "W", "W", "W", "C", "C", "C", "C", "C", "C", "C", "C", "C", "W", "W", "W", "W", "W", "W", "W", "W", "W", "C", "C", "C", "C", "C", "C", "C", "C", "C", "In", "In", "In", "In", "In", "In", "In", "In", "In", "In", "In", "In", "In", "In", "In", "In", "In", "In", "In", "In", "In", "In", "In", "In", "In", "In", "In", "In"], "positions_angstrom": [[8.726, -0.02, 12.326], [10.177, 2.519, 12.28], [11.631, 5.04, 12.28], [2.919, 0.019, 12.301], [4.36, 2.555, 12.249], [5.842, 5.025, 12.28], [5.78, 0.001, 12.306], [7.262, 2.49, 12.279], [8.723, 5.009, 12.332], [4.367, 5.873, 10.902], [1.448, 0.832, 10.907], [2.893, 3.367, 10.896], [7.277, 5.879, 10.916], [4.356, 0.847, 10.91], [5.829, 3.359, 10.899], [10.164, 5.874, 10.916], [7.263, 0.819, 10.911], [8.717, 3.345, 10.909], [-0.0, -0.003, 9.476], [1.451, 2.516, 9.468], [2.905, 5.038, 9.468], [2.906, 0.0, 9.473], [4.36, 2.52, 9.464], [5.817, 5.037, 9.468], [5.811, -0.002, 9.474], [7.268, 2.513, 9.469], [8.72, 5.034, 9.476], [4.36, 5.874, 8.089], [1.453, 0.839, 8.089], [2.907, 3.356, 8.089], [7.267, 5.874, 8.089], [4.36, 0.839, 8.089], [5.813, 3.356, 8.089], [10.173, 5.874, 8.089], [7.267, 0.839, 8.089], [8.72, 3.356, 8.089], [8.717, 0.001, 6.59], [10.17, 2.518, 6.59], [11.624, 5.036, 6.59], [2.904, 0.001, 6.59], [4.357, 2.518, 6.59], [5.81, 5.036, 6.59], [5.81, 0.001, 6.59], [7.264, 2.518, 6.59], [8.717, 5.036, 6.59], [4.353, 5.874, 5.5], [1.447, 0.84, 5.5], [2.9, 3.357, 5.5], [7.26, 5.874, 5.5], [4.353, 0.84, 5.5], [5.807, 3.357, 5.5], [10.167, 5.874, 5.5], [7.26, 0.84, 5.5], [8.714, 3.357, 5.5], [14.544, 8.467, 14.73], [17.491, 9.48, 14.933], [20.18, 11.455, 14.749], [17.504, 13.05, 14.73], [23.506, 11.596, 14.728], [21.63, 14.1, 14.746], [20.268, 8.202, 14.75], [20.617, 10.72, 17.598], [14.963, 11.904, 17.652], [18.104, 12.935, 17.621], [24.273, 15.08, 17.631], [21.184, 14.035, 17.667], [18.696, 16.169, 17.666], [17.433, 9.781, 17.794], [21.395, 8.34, 20.364], [15.789, 9.419, 20.364], [18.904, 10.498, 20.364], [16.412, 12.656, 20.364], [22.018, 11.577, 20.364], [19.526, 13.734, 20.364], [22.641, 14.813, 20.364], [22.58, 9.953, 23.063], [16.974, 11.032, 23.063], [20.089, 12.111, 23.063], [17.597, 14.269, 23.063], [23.203, 13.19, 23.063], [20.712, 15.348, 23.063], [19.466, 8.875, 23.063]]}, "structure_relaxed_by_DFT": {"cell_angstrom": [[8.72, 0.0, 0.0], [4.36, 7.552, 0.0], [0.0, 0.0, 28.563]], "elements": ["W", "W", "W", "W", "W", "W", "W", "W", "W", "C", "C", "C", "C", "C", "C", "C", "C", "C", "W", "W", "W", "W", "W", "W", "W", "W", "W", "C", "C", "C", "C", "C", "C", "C", "C", "C", "W", "W", "W", "W", "W", "W", "W", "W", "W", "C", "C", "C", "C", "C", "C", "C", "C", "C", "In", "In", "In", "In", "In", "In", "In", "In", "In", "In", "In", "In", "In", "In", "In", "In", "In", "In", "In", "In", "In", "In", "In", "In", "In", "In", "In", "In"], "positions_angstrom": [[8.721, -0.023, 12.301], [10.173, 2.518, 12.265], [11.616, 5.039, 12.271], [2.923, 0.012, 12.284], [4.358, 2.56, 12.244], [5.843, 5.026, 12.27], [5.774, -0.001, 12.288], [7.26, 2.494, 12.267], [8.722, 5.009, 12.297], [4.366, 5.866, 10.921], [1.451, 0.831, 10.923], [2.897, 3.364, 10.908], [7.278, 5.878, 10.924], [4.356, 0.858, 10.921], [5.823, 3.357, 10.909], [10.164, 5.874, 10.925], [7.26, 0.82, 10.925], [8.715, 3.341, 10.919], [-0.001, -0.004, 9.471], [1.45, 2.514, 9.462], [2.904, 5.036, 9.463], [2.906, 0.0, 9.467], [4.359, 2.52, 9.457], [5.816, 5.036, 9.463], [5.81, -0.001, 9.468], [7.267, 2.512, 9.463], [8.719, 5.033, 9.467], [4.36, 5.874, 8.089], [1.453, 0.839, 8.089], [2.907, 3.356, 8.089], [7.267, 5.874, 8.089], [4.36, 0.839, 8.089], [5.813, 3.356, 8.089], [10.173, 5.874, 8.089], [7.267, 0.839, 8.089], [8.72, 3.356, 8.089], [8.717, 0.001, 6.59], [10.17, 2.518, 6.59], [11.624, 5.036, 6.59], [2.904, 0.001, 6.59], [4.357, 2.518, 6.59], [5.81, 5.036, 6.59], [5.81, 0.001, 6.59], [7.264, 2.518, 6.59], [8.717, 5.036, 6.59], [4.353, 5.874, 5.5], [1.447, 0.84, 5.5], [2.9, 3.357, 5.5], [7.26, 5.874, 5.5], [4.353, 0.84, 5.5], [5.807, 3.357, 5.5], [10.167, 5.874, 5.5], [7.26, 0.84, 5.5], [8.714, 3.357, 5.5], [14.562, 8.412, 14.693], [17.474, 9.403, 14.916], [20.144, 11.442, 14.738], [17.476, 13.022, 14.706], [23.498, 11.534, 14.719], [21.655, 14.042, 14.733], [20.281, 8.242, 14.714], [20.683, 10.681, 17.638], [15.073, 11.894, 17.669], [18.208, 12.922, 17.64], [24.34, 15.042, 17.663], [21.254, 14.009, 17.716], [18.743, 16.156, 17.687], [17.495, 9.744, 17.856], [21.358, 8.389, 20.476], [15.752, 9.468, 20.476], [18.867, 10.546, 20.476], [16.375, 12.704, 20.476], [21.981, 11.625, 20.476], [19.489, 13.783, 20.476], [22.604, 14.862, 20.476], [22.543, 10.002, 23.176], [16.938, 11.081, 23.176], [20.052, 12.16, 23.176], [17.56, 14.317, 23.176], [23.166, 13.238, 23.176], [20.675, 15.396, 23.176], [19.429, 8.923, 23.176]]}, "work_of_adhesion_is_capped": "The calculated work to part is larger than the metal's own work of cohesion, so the work of adhesion is the latter. The work to part is the interface's, and a margin of under about 0.1 J/m² doesn't settle which would break first.", "notes_on_the_results": {"warnings": ["The first layer's atoms have moved sideways against one another by 0.5 Å in rms, so that layer has turned or rearranged under the rest of the film, and the results are for that structure. In PET-MAD this placing takes 2.66 J/m² to part, against a median of 2.66 for all 16."]}, "run_times": ["search of a film's placings with PET-MAD (82 atoms): 99 s on 16 vCPUs (AMD EPYC).", "r²SCAN+rVV10 relaxation of a slab, 5 runs (28 to 82 atoms): 33 to 375 s each on 16 vCPUs (AMD EPYC, Intel Xeon)."]}